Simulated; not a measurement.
{"formula": "CdIn2GeN4", "space_group": "I-42m", "property": "Bader charges", "method": {"name": "r²SCAN, with Bader's analysis of the density", "program": "our DFT code", "known_error": "In our tests on over 100 crystals, our DFT code's and VASP's mean charges of an element differed by 0.01 e in the median, and by about 0.3 e at most, in perchlorates, where our DFT code's match a calculation with all the electrons."}, "notes": ["A Bader charge is not an oxidation state: in a salt it's usually smaller, and in an alloy it also counts how the atoms share the space.", "Our own script averages the atoms' charges, and gives any maximum of the density on a bond between two like atoms of a non-metal or metalloid to those atoms."], "caution": "The crystal's structure or ground state is in some doubt; see the notes after the results.", "structure": {"cell": {"a": 4.97, "c": 9.271}, "sites": [["Cd", "2a", 0, 0, 0], ["In", "4d", 0, 0.5, 0.25], ["Ge", "2b", 0, 0, 0.5], ["N", "8i", 0.2158, 0.2158, 0.3821]], "relaxed_in": "r²SCAN", "starting_structure": "a calculated one from the Alexandria database"}, "values": {"mean_charges_e": {"Cd": 1.0, "In": 1.57, "Ge": 2.05, "N": -1.55}, "mean_basin_volumes_Å3": {"Cd": 17.0, "In": 15.0, "Ge": 9.0, "N": 14.6}}, "ground_state": {"method": "r²SCAN", "program": "our DFT code", "energy_above_hull_meV_per_atom": 13, "magnetic_order": "none"}, "notes_on_the_results": {"notes": ["The remaining notes are on the crystal's structure and ground state.", "In r²SCAN, a gap as narrow as this crystal's is often half the real one, or less."]}, "run_times": {"this_property": ["Our DFT code, r²SCAN single point with Bader charges (8 atoms, 400 k-points): 14 s on 4 vCPUs (AMD EPYC)."]}}